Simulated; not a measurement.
{"step": "SiH4* → SiH3* + H*", "covered_by": "O*, 24 in the cell, or 17.7 a nm²", "face": "Mo₃Si(110)", "about": "Part of a network of reactions for the thermal atomic layer deposition of Mo3Si on itself. The slab was cut from the crystal at rev-vdW-DF2's lattice (a = 4.891 Å), and is 6.7 Å thick, with its lowest 44% of atoms held and Si outermost. In rev-vdW-DF2 it had the lowest surface energy of 15 endings of 5 low-index faces that aren't polar, each in its smallest cell, at chemical potentials midway between those of the film's equilibria with its two neighbouring solids. In rev-vdW-DF2's tests of this slab with Cl, CO and an adatom, a finer k-mesh than the energies' moved an energy of adsorption by up to 0.008 eV (0.5%), a wider cell (where the site was the same) by 0.005 eV (0.3%), and more held layers by 0.05 eV (3.1%), where the percentages are of those energies' mean size.", "method": "Plane-wave PAW DFT in our DFT code. rev-vdW-DF2 made the structures and vibrations, from starts that learned potentials proposed, and r²SCAN+rVV10, optB88-vdW and RPBE are single points on those structures. optB88-vdW is close kin to rev-vdW-DF2, so their agreement shows little. RPBE has no dispersion, so it binds large fragments too weakly, to the slab and to each other. A star marks what is adsorbed. Energies are electronic, with no zero-point energy unless they say so. PET-MAD ran with D3 dispersion. The slab is Mo48Si24, with its lowest 32 atoms held, in a cell of 1.35 nm² by 25 Å, with a dipole correction. Its k-mesh is 2×2 shifted for structures and 3×3 shifted for energies, which are extrapolated from a Gaussian smearing of 0.2 eV. Each energy had a search for lower electronic states. rev-vdW-DF2's also tested for a magnet, and the other methods have spin only where it found one. In a bond or a structure the slab's atoms are marked (s) and the layer's (l), and z is from the slab's highest atom under the layer alone. Atoms count as bonded within 1.22 times the sum of their covalent radii plus 0.1 Å, and hollows of different stacking aren't told apart. Wavenumbers are with the slab held still, so by the reduced mass the stretch of a bond to one of its atoms is too low, by up to about half where that atom is much the lighter. The layer is held still too, so the stretch of a heavy atom's bond to one of its light atoms can be several times too low. The layer's copies are spectators, and whatever the equation names is added to them. Every structure has that same count, which stay whole on the slab but are arranged anew, and its energy is taken against the layer alone, as its own search arranged it, which needn't be the lowest way. What is added can squeeze the spectators into the rest of a small cell, which can cost more than on a wide face at this coverage. Only a metal atom that is added, bare or in a complex, may bond to spectators, and not if one of its ligands is their like. Any other bond to one counts as another species, and so as another step. Whether such a layer would form, or last at a process's temperature, isn't tested here. Each reactant and product is at its lowest found, in a cell of its own with the whole layer. But SiH4* was sought by landing the free molecule, so a lower form may lie behind a barrier. A path may pass through such a form, and the values still count from the given one.", "the_layer_alone_in_rev-vdW-DF2": {"copies_by_their_bonds": {"O to 2 Mo and 1 Si": 13, "O to 1 Mo and 1 Si": 5, "O to 3 Mo and 1 Si": 3, "O to 2 Si": 1, "O to 2 Mo and 2 Si": 1, "O to 1 Mo and 2 Si": 1}, "copies_under_a_slab_atom": 3, "it_rebuilds_the_face": "It moves atoms of the slab by up to about 1.4 Å."}, "search": "The learned potential PET-MAD began 36 scans and 80 guesses with the bonds half made, tried tops in 128 further arrangements of the spectators, and refined the lowest. DFT tried 1 of its lowest paths, and a lower one may exist. Moves between sites, of the spectators too, are taken to be faster than the step.", "known_errors": ["Against 15 barriers of small molecules on Ru, Rh, Ir and NiAl, derived from measurements (three are those of functionals that match molecular beams, one of them RPBE), the mean absolute error was 0.41 eV (46% of the mean size) in rev-vdW-DF2, 0.50 (55%) in r²SCAN+rVV10, 0.35 (39%) in optB88-vdW and 0.16 (18%) in RPBE. On average rev-vdW-DF2 put the 7 from the gas 0.56 eV (77%) too low, the 5 splittings on the surface 0.29 eV (31%) too low and the 3 recombinations 0.28 eV (22%) too high. In rev-vdW-DF2, 29 differences between them of over 0.2 eV (0.87 on average) were 58% off, and 86% had the right sign. So rev-vdW-DF2 missed our pass mark (0.2 eV and 25%, with differences under 50% off and 85% right in sign). RPBE met it. Trends between faces are barely tested. No measured case had a halogen, a precursor or a large ligand, or was on Mo or a silicide.", "That check is of clean faces. Among spectators only two values were checked, water's binding among O on Ru and CO's barrier to burning among O on Rh (with 0.44 of a layer, against the measured 0.5), and the mean absolute error was 0.18 eV (20% of the mean size) in rev-vdW-DF2, 0.33 (37%) in r²SCAN+rVV10, 0.18 (21%) in optB88-vdW and 0.27 (30%) in RPBE. These are too few for a pass.", "A lower arrangement may exist. A fragment that is no step's reactant has seldom had such a start.", "Of 161 random states and tops on covered faces, a search twice as long from another seed found one lower by over 0.1 eV for 29 (18%), by 1.12 eV at most, and only a higher one for 25. It found one for 1 of the 2 that had none.", "In 14 random cases with no spin in the narrower cells, VASP's r²SCAN+rVV10 gave the saddles' heights over their two ends within 0.008 eV of this program's on average (1.0% of their mean size), and 0.04 eV at worst."], "outcome": "The top is a saddle that was converged on DFT's forces, with a negative curvature along its mode. DFT relaxations from its two sides gave the structures before and after it. Those could stop at 0.05 eV/Å, so either may be a shelf and no true minimum.", "top_above_the_free_molecule_eV": {"covered": {"rev-vdW-DF2": 1.48, "r²SCAN+rVV10": 1.6, "optB88-vdW": 1.58, "RPBE": 2.23, "range": "0.75 eV, 44% of their mean size (0.12 eV without RPBE)", "signs": "agree"}, "clean": {"rev-vdW-DF2": -1.19, "r²SCAN+rVV10": -1.29, "optB88-vdW": -1.05, "RPBE": -0.63}}, "rise_of_the_top_from_the_clean_face_eV": {"rev-vdW-DF2": 2.68, "r²SCAN+rVV10": 2.89, "optB88-vdW": 2.63, "RPBE": 2.86, "range": "0.26 eV, 9% of their mean size (0.26 eV without RPBE)", "signs": "agree"}, "in_rev-vdW-DF2": {"apart": {"SiH3*": "Si to 1 Si"}, "along_the_path": {"before": {"eV_against_the_top_on_the_structures_mesh": -2.12, "parting_Si1–H5_Å": 1.57, "bonded": "H to 1 Si"}, "top": {"eV_against_the_top_on_the_structures_mesh": 0.0, "parting_Si1–H5_Å": 2.08, "bonded": "Si to 1 Si; H to 1 Mo and 1 Si"}, "after": {"eV_against_the_top_on_the_structures_mesh": -1.38, "parting_Si1–H5_Å": 4.48, "bonded": "Si to 1 Si; H to 3 Mo"}}, "at_the_top": {"bonds_to_the_slab_Å": {"Si1–Si(s)": [2.5], "H5–Si(s)": [1.71], "H5–Mo(s)": [2.15]}, "own_bonds_Å": {"Si1–H2": 1.48, "Si1–H3": 1.5, "Si1–H4": 1.49}, "bader_charge_e": 0.05, "bader_charges_e": {"Si1": 2.17, "H2": -0.58, "H3": -0.59, "H4": -0.62, "H5": -0.34}, "work_function_eV": {"the_layer_alone": 7.08, "with_it": 6.63}, "wavenumbers_cm-1": "959i 90 120 235 255 478 514 788 881 916 1077 1444 2128 2189 2219", "to_the_nearest_spectators_Å": ["H5–O(l) 2.10", "H2–O(l) 2.52", "H5–O(l) 2.57"], "structure_Å": "Si1 0.00 0.00 2.08; H2 0.49 -1.38 2.29; H3 -1.19 0.38 2.90; H4 1.02 1.08 2.19; H5 0.24 0.31 0.03; Si(s) -1.45 0.05 0.05; Mo(s) 0.98 -0.98 -1.52; O(l) -0.80 -1.38 -0.66; O(l) 2.20 -3.11 1.60; O(l) 1.86 2.26 -0.41"}}, "notes": ["SiH4* has no energy on this layer, as no calculation of it there had given one.", "Where a top lies below the reactants or the products, the barrier is only the rise to the higher of those."], "notes_on_the_results": {"doubts": ["SiH3*, with the layer, moves an atom of the slab by about 1.65 Å, so it doesn't simply lie on the face as that was cut.", "The top, with the layer, moves an atom of the slab by about 1.57 Å, so it doesn't simply lie on the face as that was cut."]}, "run_times": ["a search for a fragment's layers with the learned potential PET-MAD (104 atoms): 3,660 s on 16 vCPUs (AMD EPYC).", "anneals by molecular dynamics, and relaxations with a learned potential, and not DFT (96 atoms): 106 s on one shared H100.", "relaxations with a learned potential, and not DFT (96 atoms): 4 s on one shared H100.", "rev-vdW-DF2 relaxation of a slab in our DFT code, 4 runs (96 atoms): 114 to 320 s each on 16 vCPUs (AMD EPYC, Intel Xeon).", "rev-vdW-DF2 single point on a slab in our DFT code, with a search for lower electronic states, 6 runs (96 to 101 atoms): 64 to 1,152 s each on 16 vCPUs (AMD EPYC, Intel Xeon).", "a search for a fragment's poses with the learned potential PET-MAD (77 atoms): 244 s on 16 vCPUs (AMD EPYC).", "a search for a step's saddles with the learned potential PET-MAD, 2 runs (77 to 101 atoms): 805 to 3,905 s each on 16 vCPUs (AMD EPYC).", "a search for a fragment's poses among spectators with the learned potential PET-MAD (101 atoms): 2,723 s on 16 vCPUs (Intel Xeon).", "rev-vdW-DF2 search for a saddle and its ends in our DFT code, with the learned potential PET-MAD choosing the steps (101 atoms): 996 s on 16 vCPUs (AMD EPYC).", "r²SCAN+rVV10 single point on a slab in our DFT code, with a search for lower electronic states, 3 runs (96 to 101 atoms): 173 to 790 s each on 16 vCPUs (AMD EPYC, Intel Xeon).", "optB88-vdW single point on a slab in our DFT code, with a search for lower electronic states, 3 runs (96 to 101 atoms): 81 to 142 s each on 16 vCPUs (Intel Xeon).", "RPBE single point on a slab in our DFT code, with a search for lower electronic states, 3 runs (96 to 101 atoms): 50 to 76 s each on 16 vCPUs (AMD EPYC, Intel Xeon).", "rev-vdW-DF2 force constants of an adsorbate by finite differences in our DFT code (101 atoms): 396 s on 16 vCPUs (AMD EPYC)."]}